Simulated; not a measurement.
{"formula": "BaAg2O2", "space_group": "I4_1/amd", "property": "effective masses", "method": {"name": "r²SCAN without spin–orbit coupling or phonons, as the bare bands' conductivity masses, averaged over each edge's carriers at 300 K", "program": "The DFT code and BoltzTraP2 26.3.1", "known_error": "In our tests against HSE06 with spin–orbit coupling, r²SCAN's mean masses were 8% off for the electrons of 12 semiconductors and 13% off for the holes of nine, which were mostly too light."}, "notes": ["A carrier's mass is the harmonic mean over directions.", "The distance to the next band is the least at one k-point, among the states within 0.1 eV of the edge.", "Spin–orbit coupling splits a degenerate valence top, and can make the holes' density-of-states mass lighter.", "The remaining notes are on the crystal's structure and ground state.", "r²SCAN puts Cu's and Ag's filled d levels too high, so such a compound's gap is typically 0.8 to 1.5 eV too narrow, and can close."], "structure": {"origin_choice": 2, "cell": {"a": 5.856, "c": 10.812}, "sites": [["Ag", "8c", 0, 0, 1], ["Ba", "4b", 0, 0.25, 0.375], ["O", "8e", 0, 0.25, 0.1363]], "relaxed_in": "r²SCAN", "starting_structure": "a calculated one from the Open Quantum Materials Database"}, "values": {"electron_mass_mₑ": 0.84, "electron_masses_by_direction_mₑ": {"in the ab plane": 2.1, "along c": 0.38}, "electron_density_of_states_mass_mₑ": 1.4, "effective_density_of_conduction_states_at_300_K_per_cm3": 4e+19, "conduction_bottom_at": "Γ", "distance_to_the_next_conduction_band_eV": 0.35, "hole_mass_mₑ": 1.6, "hole_masses_by_direction_mₑ": {"in the ab plane": 1.2, "along c": 3.4}, "hole_density_of_states_mass_mₑ": 2.6, "effective_density_of_valence_states_at_300_K_per_cm3": 1.1e+20, "valence_top_at": "Γ", "distance_to_the_next_valence_band_eV": 0.0}, "ground_state": {"method": "r²SCAN", "program": "dft", "energy_above_hull_meV_per_atom": 17, "magnetic_order": "none"}, "notes_on_the_results": {"notes": ["Two bands meet at the valence top, to within 5 meV.", "The remaining notes are on the crystal's structure and ground state.", "The crystal's relaxation began in space group C2/c with 10 atoms in the primitive cell, and ended within 0.03 Å of the higher symmetry of space group I4_1/amd."]}, "run_times": {"this_property": ["r²SCAN single point with band energies (10 atoms, 60 k-points, bands at 88 k-points): 20 s on 4 vCPUs (AMD EPYC).", "r²SCAN single point with band energies, 4 runs (10 atoms, 60 k-points): from 11 s (bands at 320 k-points) to 16 s (bands at 282 k-points) on 16 vCPUs (AMD EPYC), summing to 54 s.", "BoltzTraP2, band interpolation and Boltzmann transport (10 atoms, 5 bands, 603 irreducible k-points): 11 s on 4 vCPUs (AMD EPYC).", "Together these used 16 vCPU-minutes."]}}